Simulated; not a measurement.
{"material": "amorphous SiO₂/largely crystalline HfO₂ with an oxide layer of Ba", "family": "dipole layers between amorphous silica and largely crystalline hafnia", "design": {"dopant": "Ba", "codopant": null, "share": 50}, "added_cations_1e14_per_cm2": {"Ba": 7.26}, "method": "Learned potentials made this structure. NEP89 quenched the two films, and PET-MAD relaxed them, and then, with every mass set to 25 u, melted the middle of the stack at 5000 K, held it at 3200 K for 4.5 ps, cooled it to 1400 K in 9 ps and then to 100 K, and relaxed it. r²SCAN at 500 eV (PAW, Γ point, dipole correction) then relaxed it for up to 12 steps, towards 0.12 eV/Å. Atoms tagged 0 stayed where the potentials put them, and those tagged 2 moved as one body. The undoped stacks' and crystalline oxides' values were calculated beforehand in the DFT code, with the same PAW files. A threshold shift is the vacuum step of a blank, which is the same stack with a layer of HfO₂, less this stack's.", "check_against_measurements": "This method missed its check: for six elements, differences between mean shifts were 0.32 V off, where 0.25 was allowed and predicting no change gives 0.44. That supports a large change's direction, and not its size. The other quantities are unchecked. No measured shift was compared for Ba.", "limits": "There is no silicon channel, gate metal or fixed charge, and the layer was put at the interface by hand. The potentials have no explicit long-range electrostatics. PET-MAD's energies favour large dipoles more than r²SCAN's do, so it probably exaggerates differences between layers. The slab's free faces can set its gap. The melt's height is fixed by an assumed volume for each oxide, which the added thickness mostly repeats.", "note": "This is one small glass. Its step scatters from glass to glass by 0.6 to 1.2 V, depending on the layer, so only the mean of many is a prediction. A state's shares are as the DFT code divides it among the atoms, and another division would give other shares.", "zero_of_the_shifts": "The blank only adds HfO₂ to HfO₂, which should shift nothing, yet its vacuum step lies 0.26 ± 0.05 V from that of the stack with no layer, for an unknown cause. So the zero of these shifts is unsure by about that much, and those from the blank were mostly more negative than the measured ones.", "threshold_shift_of_all_cells_V": {"mean": -1.329, "standard_error": 0.079, "cells": 126, "mean_from_the_stack_with_no_layer": -1.066}, "r2SCAN": {"vacuum_step_hafnia_less_silica_eV": -0.524, "slab_gap_eV": 4.14, "highest_filled_state_shares": {"Si": 0.01, "O": 0.93, "Hf": 0.03, "Ba": 0.03}, "lowest_empty_state_shares": {"Si": 0.0, "O": 0.4, "Hf": 0.58, "Ba": 0.02}, "threshold_shift_V": -0.849, "largest_force_left_eV_per_angstrom": 0.097, "dopants": {"Ba": {"effective_coordination_number": 5.01, "oxygen_bond_angstrom": 2.653, "share_of_its_oxygens_on_Si": 0.5, "share_of_its_oxygens_on_Hf": 0.5}}, "Si_O_Si_bridges": 44, "oxygens_on_one_Si": 8, "O_O_bonds": 0}, "structure_from_the_learned_potentials": {"cell_angstrom": [10.5, 10.5, 30.0], "elements": "Si Si Si O Si O Si O O O O Si Si Si Si O O Si O Si Si O O Si O Si O O Si O O Si O Si O Si Si O Si Si Si O O O O O O O O Si O O O O Si O O O O O O O O O O O O O O O O O O Hf Hf O O O O O O O O O Hf O O O O O O O O Hf O O O Hf O Hf O O Hf O Hf Hf Hf O O O Hf O O Hf Hf O O Hf O O Hf Hf O O O Hf Hf O O Hf Hf O Hf O O O O Hf Hf O O Hf O O O O O Ba O Ba Ba Ba Ba O O O Ba Ba Ba O", "tags": "1011110001110111010111011010011010000100011100000101010010010000010101112111121121112221222121112212112211222222221122221121211112112121121212211111111111111111", "positions_angstrom": [[3.023, 9.144, 13.345], [4.583, 10.281, 6.421], [5.7, 5.78, 11.38], [0.867, 10.131, 10.687], [8.364, 9.128, 13.314], [8.483, 3.687, 10.344], [7.96, 3.932, 8.807], [3.571, 0.845, 5.663], [2.392, 4.998, 7.925], [1.674, 6.463, 12.17], [5.926, 6.762, 10.043], [8.147, 6.047, 13.369], [2.43, 1.911, 6.18], [1.732, 3.493, 11.976], [4.724, 2.938, 10.868], [3.105, 0.658, 10.185], [4.439, 0.126, 8.024], [3.036, 6.858, 11.546], [9.932, 1.533, 7.68], [9.51, 4.687, 11.124], [9.788, 10.053, 10.95], [1.861, 8.484, 14.226], [4.771, 2.489, 9.202], [1.96, 0.611, 11.356], [5.702, 4.246, 10.916], [3.667, 1.329, 8.826], [3.194, 6.562, 9.945], [2.744, 3.464, 5.752], [8.448, 7.494, 6.978], [8.864, 7.545, 13.286], [1.191, 1.96, 11.683], [3.612, 7.319, 6.708], [3.418, 8.453, 11.883], [7.721, 10.218, 6.24], [0.664, 5.128, 6.06], [2.115, 6.365, 8.757], [6.062, 6.389, 8.447], [6.944, 9.375, 12.669], [2.249, 4.91, 6.301], [8.604, 1.15, 8.533], [9.87, 1.815, 6.076], [3.192, 3.493, 11.202], [9.403, 8.541, 10.594], [9.002, 6.076, 10.421], [9.361, 3.34, 5.738], [0.924, 1.578, 5.611], [7.606, 2.42, 8.348], [9.434, 7.773, 8.256], [8.337, 8.736, 5.938], [9.805, 7.262, 9.715], [4.711, 6.505, 7.587], [5.24, 1.716, 11.743], [7.852, 10.403, 7.852], [4.345, 6.108, 12.165], [9.651, 4.77, 6.482], [9.295, 4.494, 8.055], [0.734, 6.611, 9.485], [6.132, 10.405, 5.895], [3.072, 6.178, 5.652], [9.157, 4.921, 12.702], [4.128, 8.732, 6.122], [7.008, 7.414, 7.672], [8.808, 6.131, 6.148], [6.715, 4.896, 8.436], [2.352, 7.602, 7.718], [9.475, 10.134, 12.547], [8.712, 0.802, 5.496], [2.518, 0.127, 12.796], [2.51, 1.845, 7.807], [8.942, 0.631, 10.047], [6.836, 6.094, 12.463], [0.55, 4.253, 11.079], [8.664, 1.812, 24.43], [3.231, 7.083, 20.339], [8.547, 10.387, 20.304], [0.681, 8.734, 16.879], [2.062, 8.821, 20.492], [8.633, 3.563, 22.476], [4.42, 3.655, 18.716], [9.744, 3.772, 18.723], [0.979, 8.798, 24.504], [4.581, 8.868, 20.828], [6.807, 0.393, 19.497], [2.016, 7.152, 18.653], [4.788, 5.3, 22.96], [8.667, 8.805, 24.44], [8.631, 0.052, 22.484], [1.725, 0.125, 18.717], [5.908, 3.554, 22.664], [3.418, 1.805, 24.442], [8.636, 7.062, 22.474], [4.488, 1.851, 20.756], [0.663, 7.057, 22.674], [3.092, 3.524, 20.342], [7.369, 5.511, 20.363], [9.881, 5.297, 20.868], [3.419, 8.796, 24.43], [7.377, 7.054, 24.056], [2.071, 5.329, 20.357], [10.044, 5.309, 22.961], [7.517, 8.461, 19.697], [6.974, 3.232, 19.284], [7.372, 3.558, 24.056], [3.384, 7.034, 22.482], [8.741, 7.0, 20.396], [3.043, 0.127, 20.358], [10.044, 8.804, 22.973], [3.378, 0.057, 22.485], [3.379, 3.545, 22.476], [3.417, 5.292, 24.436], [10.044, 1.806, 22.968], [0.977, 1.806, 24.498], [0.974, 5.306, 24.494], [7.375, 0.056, 24.064], [5.694, 9.06, 19.017], [4.252, 9.338, 14.338], [0.656, 3.556, 22.678], [2.128, 0.052, 24.073], [6.228, 8.802, 24.488], [0.657, 0.053, 22.69], [8.594, 3.731, 20.352], [5.795, 5.194, 19.111], [6.223, 5.305, 24.485], [1.274, 5.301, 16.746], [8.664, 5.313, 24.427], [0.84, 5.344, 18.656], [5.544, 1.851, 18.739], [5.949, 1.999, 16.843], [4.329, 0.114, 18.736], [2.127, 7.048, 24.067], [0.679, 8.822, 18.811], [1.88, 1.821, 20.586], [4.787, 1.806, 22.966], [9.821, 8.786, 20.831], [6.225, 1.811, 24.489], [9.462, 1.802, 20.643], [0.431, 1.917, 16.856], [4.795, 8.8, 22.963], [0.502, 1.783, 18.821], [5.903, 0.055, 22.68], [9.687, 10.452, 18.73], [2.128, 3.552, 24.065], [5.909, 7.05, 22.665], [4.536, 5.263, 20.863], [9.873, 6.957, 18.738], [6.796, 5.57, 17.514], [8.108, 5.663, 14.907], [6.041, 0.365, 14.797], [4.771, 7.072, 18.935], [0.681, 6.167, 14.314], [2.485, 3.237, 16.135], [3.363, 7.973, 16.486], [5.63, 9.847, 10.721], [5.885, 8.915, 17.091], [8.412, 9.628, 14.852], [1.767, 3.786, 13.548], [8.126, 7.669, 16.67], [8.094, 3.632, 16.598], [0.34, 0.003, 15.154], [1.803, 3.428, 18.685]]}, "structure_after_r2SCAN": {"cell_angstrom": [10.5, 10.5, 30.0], "elements": "Si Si Si O Si O Si O O O O Si Si Si Si O O Si O Si Si O O Si O Si O O Si O O Si O Si O Si Si O Si Si Si O O O O O O O O Si O O O O Si O O O O O O O O O O O O O O O O O O Hf Hf O O O O O O O O O Hf O O O O O O O O Hf O O O Hf O Hf O O Hf O Hf Hf Hf O O O Hf O O Hf Hf O O Hf O O Hf Hf O O O Hf Hf O O Hf Hf O Hf O O O O Hf Hf O O Hf O O O O O Ba O Ba Ba Ba Ba O O O Ba Ba Ba O", "tags": "1011110001110111010111011010011010000100011100000101010010010000010101112111121121112221222121112212112211222222221122221121211112112121121212211111111111111111", "positions_angstrom": [[2.984, 9.171, 13.282], [4.583, 10.281, 6.421], [5.692, 5.826, 11.382], [0.867, 10.186, 10.608], [8.423, 9.244, 13.325], [8.456, 3.708, 10.352], [7.96, 3.932, 8.807], [3.571, 0.845, 5.663], [2.392, 4.998, 7.925], [1.678, 6.416, 12.139], [5.925, 6.783, 10.035], [8.163, 6.164, 13.333], [2.43, 1.911, 6.18], [1.716, 3.546, 11.95], [4.691, 2.992, 10.854], [3.112, 0.676, 10.184], [4.439, 0.126, 8.024], [3.024, 6.869, 11.524], [9.932, 1.533, 7.68], [9.483, 4.717, 11.118], [9.803, 10.082, 10.924], [1.817, 8.51, 14.142], [4.771, 2.489, 9.202], [1.94, 0.654, 11.321], [5.678, 4.292, 10.918], [3.667, 1.329, 8.826], [3.203, 6.542, 9.933], [2.744, 3.464, 5.752], [8.448, 7.494, 6.978], [8.876, 7.652, 13.208], [1.187, 2.01, 11.642], [3.612, 7.319, 6.708], [3.345, 8.479, 11.808], [7.721, 10.218, 6.24], [0.664, 5.128, 6.06], [2.115, 6.365, 8.757], [6.062, 6.389, 8.447], [6.982, 9.509, 12.739], [2.249, 4.91, 6.301], [8.604, 1.15, 8.533], [9.87, 1.815, 6.076], [3.165, 3.565, 11.151], [9.433, 8.566, 10.584], [8.986, 6.099, 10.399], [9.361, 3.34, 5.738], [0.924, 1.578, 5.611], [7.606, 2.42, 8.348], [9.434, 7.773, 8.256], [8.337, 8.736, 5.938], [9.812, 7.278, 9.714], [4.711, 6.505, 7.587], [5.185, 1.795, 11.766], [7.852, 10.403, 7.852], [4.348, 6.176, 12.18], [9.651, 4.77, 6.482], [9.295, 4.494, 8.055], [0.736, 6.618, 9.483], [6.132, 10.405, 5.895], [3.072, 6.178, 5.652], [9.131, 4.988, 12.685], [4.128, 8.732, 6.122], [7.008, 7.414, 7.672], [8.808, 6.131, 6.148], [6.715, 4.896, 8.436], [2.352, 7.602, 7.718], [9.527, 10.209, 12.515], [8.712, 0.802, 5.496], [2.478, 0.159, 12.756], [2.51, 1.845, 7.807], [8.926, 0.652, 10.048], [6.821, 6.155, 12.471], [0.516, 4.278, 11.055], [8.686, 2.198, 24.324], [3.277, 7.45, 20.254], [8.573, 10.755, 20.182], [0.845, 9.084, 16.807], [2.096, 9.199, 20.411], [8.656, 3.948, 22.37], [4.4, 3.989, 18.619], [9.736, 4.21, 18.567], [1.002, 9.184, 24.397], [4.621, 9.236, 20.724], [6.83, 0.744, 19.385], [2.045, 7.522, 18.611], [4.811, 5.686, 22.854], [8.69, 9.19, 24.333], [8.653, 0.437, 22.378], [1.75, 0.513, 18.644], [5.93, 3.939, 22.557], [3.44, 2.19, 24.336], [8.659, 7.448, 22.368], [4.518, 2.222, 20.658], [0.686, 7.442, 22.568], [3.092, 3.88, 20.26], [7.423, 5.909, 20.14], [9.909, 5.677, 20.762], [3.442, 9.181, 24.324], [7.4, 7.439, 23.95], [2.096, 5.688, 20.262], [10.066, 5.694, 22.855], [7.558, 8.824, 19.561], [6.982, 3.592, 19.178], [7.395, 3.944, 23.95], [3.407, 7.419, 22.376], [8.796, 7.384, 20.286], [3.069, 0.495, 20.267], [10.066, 9.189, 22.867], [3.401, 0.443, 22.379], [3.402, 3.93, 22.37], [3.44, 5.677, 24.33], [10.067, 2.191, 22.862], [1.0, 2.192, 24.392], [0.997, 5.692, 24.388], [7.398, 0.441, 23.958], [5.718, 9.41, 18.909], [4.25, 9.367, 14.224], [0.678, 3.941, 22.571], [2.151, 0.437, 23.967], [6.251, 9.187, 24.382], [0.68, 0.439, 22.584], [8.626, 4.125, 20.217], [5.788, 5.52, 18.994], [6.245, 5.69, 24.379], [1.57, 5.685, 16.689], [8.687, 5.698, 24.321], [0.908, 5.705, 18.554], [5.545, 2.192, 18.683], [5.861, 2.303, 16.761], [4.348, 0.462, 18.639], [2.15, 7.433, 23.961], [0.736, 9.196, 18.727], [1.898, 2.185, 20.517], [4.81, 2.191, 22.86], [9.854, 9.169, 20.718], [6.248, 2.196, 24.383], [9.478, 2.185, 20.489], [0.468, 2.248, 16.761], [4.818, 9.185, 22.857], [0.51, 2.131, 18.724], [5.926, 0.44, 22.573], [9.703, 10.804, 18.604], [2.15, 3.937, 23.959], [5.932, 7.436, 22.559], [4.563, 5.633, 20.757], [9.921, 7.316, 18.617], [6.611, 5.817, 17.293], [8.177, 5.836, 14.882], [6.04, 0.378, 14.947], [4.801, 7.428, 18.843], [0.652, 6.205, 14.29], [2.676, 3.479, 16.162], [3.339, 7.986, 16.395], [5.595, 9.937, 10.844], [5.93, 9.214, 16.986], [8.54, 9.739, 14.854], [1.764, 3.82, 13.522], [8.111, 7.848, 16.644], [7.999, 3.842, 16.517], [0.452, 0.256, 15.063], [1.791, 3.776, 18.612]]}, "run_times": ["melt and quench of 2 cells with the learned potential PET-MAD, 64 runs (160 atoms): 2,282 to 7,462 s each on 4 vCPUs (AMD EPYC, Intel Xeon).", "r²SCAN relaxation, 126 runs (160 atoms): 100 to 864 s each on 16 vCPUs (AMD EPYC, Intel Xeon).", "HSE06 single point, 4 runs (160 atoms): 441 to 710 s each on 16 vCPUs (AMD EPYC, Intel Xeon)."]}